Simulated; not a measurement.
{"formula": "Li2Mn(AsO4)(CO3)", "space_group": "P2_1/m", "property": "Bader charges", "method": {"name": "r²SCAN+U (U = 1.7 eV on Mn), with Bader's analysis of the density", "program": "our DFT code", "known_error": "In our tests on over 100 crystals, our DFT code's and VASP's mean charges of an element differed by 0.01 e in the median, and by about 0.3 e at most, in perchlorates, where our DFT code's match a calculation with all the electrons."}, "notes": ["Sites are numbered by element in the order of the structure's list, and are given only where an element's atoms differ by 0.05 e or more.", "A Bader charge is not an oxidation state: in a salt it's usually smaller, and in an alloy it also counts how the atoms share the space.", "Our own script averages the atoms' charges, and gives any maximum of the density on a bond between two like atoms of a non-metal or metalloid to those atoms.", "The remaining notes are on the crystal's structure and ground state.", "In our tests on oxides, the gap in r²SCAN with a U missed measured ones by 0.5 eV on average, and was about as often too wide as too narrow.", "r²SCAN+U can choose the wrong magnetic order, or give one to a crystal that really has none."], "values": {"mean_charges_e": {"Li": 0.93, "Mn": 1.87, "C": 2.37, "As": 2.86, "O": -1.28}, "charges_of_unlike_sites_e": {"O1": -1.31, "O2": -1.34, "O3": -1.23, "O4": -1.36, "O5": -1.24, "O6": -1.23}, "mean_basin_volumes_Å3": {"Li": 3.6, "Mn": 8.2, "C": 3.5, "As": 7.5, "O": 16.0}}, "structure": {"cell": {"a": 5.138, "b": 6.374, "c": 8.578, "beta": 91.87}, "sites": [["Li", "4f", 0.2078, 0.0222, 0.2951], ["Mn", "2e", 0.7739, 0.25, 0.1595], ["C", "2e", 0.7096, 0.25, 0.4529], ["As", "2e", 0.2982, 0.25, 0.9296], ["O", "2e", 0.185, 0.25, 0.1108], ["O", "2e", 0.4993, 0.25, 0.369], ["O", "2e", 0.6295, 0.25, 0.9507], ["O", "2e", 0.7231, 0.25, 0.5996], ["O", "2e", 0.9269, 0.25, 0.3734], ["O", "4f", 0.1965, 0.0461, 0.8199]], "relaxed_in": "r²SCAN+U (U = 1.7 eV on Mn)", "starting_structure": "a calculated one from the Materials Project"}, "ground_state": {"method": "r²SCAN+U", "program": "our DFT code", "energy_above_hull_meV_per_atom": 39, "magnetic_order": "antiferromagnetic"}, "run_times": {"this_property": ["Our DFT code, r²SCAN+U single point with Bader charges (48 atoms, 72 k-points, spin-polarised): 2.2 min on 16 vCPUs (Intel Xeon)."]}}